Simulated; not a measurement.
{"series": "dissociative adsorption, as the reaction changes (crystal: Si₀.₅Ge₀.₅; face: (001)-2×1; cover of the other sites: H; at the two atoms of one dimer (bare Si and bare Si))", "what_changes": "the reaction", "about": "These values are gathered from the members' own records, and the series may have further members that aren't given here. A pair of members is compared in the methods that have both. The methods disagree on it if two put it in opposite orders, each by more than any stated margin, and it's otherwise too close to tell if one is within that margin. Signs are counted likewise. A percentage is null where the mean size is within the margin. Agreement between methods doesn't show that they're right.", "quantities": [{"quantity": "the barrier from the lowest earlier minimum on the surface to the saddle, in eV", "methods_and_checks": ["Plane-wave PAW DFT on slabs in the DFT code, with no zero-point terms. A learned potential proposed the structures, r²SCAN+rVV10 converged them, and any other method is a single point on those. This sort of step missed our check against measurements. Against 3 measured activation energies of hydrides' and HCl's sticking on Si(001) and Ge(001), with zero-point terms added and the lowest of our mechanisms for each, r²SCAN+rVV10 was off by 0.33 eV on average (98% of their mean size), and too low in each. On the same structures the error was 0.26 eV (77%) in HSE06-D3(BJ), 0.21 eV (62%) in rev-vdW-DF2, 0.19 eV (57%) in RPBE. An apparent activation energy of sticking is only a rough measure of the saddle's energy from the gas. RPBE has no dispersion term, so can put a state that dispersion binds, as it does a large adsorbed molecule, far too high. The methods' agreement is therefore also counted without it."], "members": [{"member": "B₂H₆(g) → BH₃* + BH₃(g)", "note": "Only a part of the step has a saddle."}, {"member": "Ge₂H₆(g) → GeH₃* + GeH₃*", "note": "Its own record lists a doubt.", "r²SCAN+rVV10": 0.62, "HSE06-D3(BJ)": 0.55, "rev-vdW-DF2": 0.6, "RPBE": 0.72, "ωB97M-V": 0.63}, {"member": "SiHCl₃(g) → SiHCl₂* + Cl*", "r²SCAN+rVV10": 0.26, "HSE06-D3(BJ)": 0.25, "rev-vdW-DF2": 0.28, "RPBE": 0.18, "ωB97M-V": 0.26}, {"member": "SiH₂Cl₂(g) → SiH₂Cl* + Cl*", "r²SCAN+rVV10": 0.11, "HSE06-D3(BJ)": 0.1, "rev-vdW-DF2": 0.14, "RPBE": 0.0, "ωB97M-V": 0.12}, {"member": "Si₂H₆(g) → SiH₃* + SiH₃*", "r²SCAN+rVV10": 0.44, "HSE06-D3(BJ)": 0.39, "rev-vdW-DF2": 0.44, "RPBE": 0.52, "ωB97M-V": 0.47}], "agreement": {"margin": 0.03, "all methods but RPBE": {"on_each_member's_sign": {"agree": 4, "disagree": 0}, "on_each_pair's_order": {"agree": 6, "disagree": 0}}, "all methods": {"on_each_member's_sign": {"agree": 3, "disagree": 0, "too_close_to_tell": 1}, "on_each_pair's_order": {"agree": 6, "disagree": 0}}, "HSE06-D3(BJ) against r²SCAN+rVV10": {"on_each_member's_sign": {"agree": 4, "disagree": 0}, "on_each_pair's_order": {"agree": 6, "disagree": 0}, "mean_difference": -0.035, "mean_absolute_difference_as_percent_of_the_mean_size": 9.8, "mean_absolute_difference_in_changes_between_members_as_percent_of_their_mean_size": 12.9}, "rev-vdW-DF2 against r²SCAN+rVV10": {"on_each_member's_sign": {"agree": 4, "disagree": 0}, "on_each_pair's_order": {"agree": 6, "disagree": 0}, "mean_difference": 0.0075, "mean_absolute_difference_as_percent_of_the_mean_size": 4.9, "mean_absolute_difference_in_changes_between_members_as_percent_of_their_mean_size": 9.9}, "ωB97M-V against r²SCAN+rVV10": {"on_each_member's_sign": {"agree": 4, "disagree": 0}, "on_each_pair's_order": {"agree": 6, "disagree": 0}, "mean_difference": 0.0125, "mean_absolute_difference_as_percent_of_the_mean_size": 3.5, "mean_absolute_difference_in_changes_between_members_as_percent_of_their_mean_size": 5.3}, "RPBE against r²SCAN+rVV10": {"on_each_member's_sign": {"agree": 3, "disagree": 0, "too_close_to_tell": 1}, "on_each_pair's_order": {"agree": 6, "disagree": 0}, "mean_difference": -0.0025, "mean_absolute_difference_as_percent_of_the_mean_size": 25.9, "mean_absolute_difference_in_changes_between_members_as_percent_of_their_mean_size": 46.2}}}, {"quantity": "the largest rise on the whole way from the reactants to the products, any desorption included, in eV", "methods_and_checks": ["Plane-wave PAW DFT on slabs in the DFT code, with no zero-point terms. A learned potential proposed the structures, r²SCAN+rVV10 converged them, and any other method is a single point on those. This sort of step missed our check against measurements. Against 3 measured activation energies of hydrides' and HCl's sticking on Si(001) and Ge(001), with zero-point terms added and the lowest of our mechanisms for each, r²SCAN+rVV10 was off by 0.33 eV on average (98% of their mean size), and too low in each. On the same structures the error was 0.26 eV (77%) in HSE06-D3(BJ), 0.21 eV (62%) in rev-vdW-DF2, 0.19 eV (57%) in RPBE. An apparent activation energy of sticking is only a rough measure of the saddle's energy from the gas. RPBE has no dispersion term, so can put a state that dispersion binds, as it does a large adsorbed molecule, far too high. The methods' agreement is therefore also counted without it."], "members": [{"member": "B₂H₆(g) → BH₃* + BH₃(g)", "r²SCAN+rVV10": 0.6, "HSE06-D3(BJ)": 0.65, "rev-vdW-DF2": 0.57, "RPBE": 0.3, "ωB97M-V": 0.46}, {"member": "Ge₂H₆(g) → GeH₃* + GeH₃*", "note": "Its own record lists a doubt.", "r²SCAN+rVV10": 0.62, "HSE06-D3(BJ)": 0.55, "rev-vdW-DF2": 0.6, "RPBE": 0.96, "ωB97M-V": 0.63}, {"member": "SiHCl₃(g) → SiHCl₂* + Cl*", "r²SCAN+rVV10": 0.26, "HSE06-D3(BJ)": 0.25, "rev-vdW-DF2": 0.28, "RPBE": 0.46, "ωB97M-V": 0.26}, {"member": "SiH₂Cl₂(g) → SiH₂Cl* + Cl*", "r²SCAN+rVV10": 0.11, "HSE06-D3(BJ)": 0.1, "rev-vdW-DF2": 0.14, "RPBE": 0.25, "ωB97M-V": 0.12}, {"member": "Si₂H₆(g) → SiH₃* + SiH₃*", "r²SCAN+rVV10": 0.44, "HSE06-D3(BJ)": 0.39, "rev-vdW-DF2": 0.44, "RPBE": 0.83, "ωB97M-V": 0.47}], "agreement": {"margin": 0.03, "all methods but RPBE": {"on_each_member's_sign": {"agree": 5, "disagree": 0}, "on_each_pair's_order": {"agree": 8, "disagree": 1, "too_close_to_tell": 1}}, "all methods": {"on_each_member's_sign": {"agree": 5, "disagree": 0}, "on_each_pair's_order": {"agree": 7, "disagree": 3}}, "HSE06-D3(BJ) against r²SCAN+rVV10": {"on_each_member's_sign": {"agree": 5, "disagree": 0}, "on_each_pair's_order": {"agree": 9, "disagree": 0, "too_close_to_tell": 1}, "mean_difference": -0.018, "mean_absolute_difference_as_percent_of_the_mean_size": 9.4, "mean_absolute_difference_in_changes_between_members_as_percent_of_their_mean_size": 20.6}, "rev-vdW-DF2 against r²SCAN+rVV10": {"on_each_member's_sign": {"agree": 5, "disagree": 0}, "on_each_pair's_order": {"agree": 9, "disagree": 0, "too_close_to_tell": 1}, "mean_difference": 0.0, "mean_absolute_difference_as_percent_of_the_mean_size": 4.9, "mean_absolute_difference_in_changes_between_members_as_percent_of_their_mean_size": 11.8}, "ωB97M-V against r²SCAN+rVV10": {"on_each_member's_sign": {"agree": 5, "disagree": 0}, "on_each_pair's_order": {"agree": 8, "disagree": 0, "too_close_to_tell": 2}, "mean_difference": -0.018, "mean_absolute_difference_as_percent_of_the_mean_size": 9.4, "mean_absolute_difference_in_changes_between_members_as_percent_of_their_mean_size": 25.7}, "RPBE against r²SCAN+rVV10": {"on_each_member's_sign": {"agree": 5, "disagree": 0}, "on_each_pair's_order": {"agree": 7, "disagree": 2, "too_close_to_tell": 1}, "mean_difference": 0.154, "mean_absolute_difference_as_percent_of_the_mean_size": 67.5, "mean_absolute_difference_in_changes_between_members_as_percent_of_their_mean_size": 116.2}}}, {"quantity": "the saddle's energy from the gas, in eV", "methods_and_checks": ["Plane-wave PAW DFT on slabs in the DFT code, with no zero-point terms. A learned potential proposed the structures, r²SCAN+rVV10 converged them, and any other method is a single point on those. This sort of step missed our check against measurements. Against 3 measured activation energies of hydrides' and HCl's sticking on Si(001) and Ge(001), with zero-point terms added and the lowest of our mechanisms for each, r²SCAN+rVV10 was off by 0.33 eV on average (98% of their mean size), and too low in each. On the same structures the error was 0.26 eV (77%) in HSE06-D3(BJ), 0.21 eV (62%) in rev-vdW-DF2, 0.19 eV (57%) in RPBE. An apparent activation energy of sticking is only a rough measure of the saddle's energy from the gas. RPBE has no dispersion term, so can put a state that dispersion binds, as it does a large adsorbed molecule, far too high. The methods' agreement is therefore also counted without it."], "members": [{"member": "B₂H₆(g) → BH₃* + BH₃(g)", "note": "Only a part of the step has a saddle."}, {"member": "Ge₂H₆(g) → GeH₃* + GeH₃*", "note": "Its own record lists a doubt.", "r²SCAN+rVV10": 0.11, "HSE06-D3(BJ)": -0.15, "rev-vdW-DF2": 0.1, "RPBE": 0.96, "ωB97M-V": 0.0}, {"member": "SiHCl₃(g) → SiHCl₂* + Cl*", "r²SCAN+rVV10": -0.15, "HSE06-D3(BJ)": -0.34, "rev-vdW-DF2": -0.12, "RPBE": 0.46, "ωB97M-V": -0.26}, {"member": "SiH₂Cl₂(g) → SiH₂Cl* + Cl*", "r²SCAN+rVV10": -0.28, "HSE06-D3(BJ)": -0.46, "rev-vdW-DF2": -0.25, "RPBE": 0.25, "ωB97M-V": -0.39}, {"member": "Si₂H₆(g) → SiH₃* + SiH₃*", "r²SCAN+rVV10": 0.0, "HSE06-D3(BJ)": -0.23, "rev-vdW-DF2": 0.01, "RPBE": 0.83, "ωB97M-V": -0.12}], "agreement": {"margin": 0.03, "all methods but RPBE": {"on_each_member's_sign": {"agree": 2, "disagree": 1, "too_close_to_tell": 1}, "on_each_pair's_order": {"agree": 6, "disagree": 0}}, "all methods": {"on_each_member's_sign": {"agree": 0, "disagree": 4}, "on_each_pair's_order": {"agree": 6, "disagree": 0}}, "HSE06-D3(BJ) against r²SCAN+rVV10": {"on_each_member's_sign": {"agree": 2, "disagree": 1, "too_close_to_tell": 1}, "on_each_pair's_order": {"agree": 6, "disagree": 0}, "mean_difference": -0.215, "mean_absolute_difference_as_percent_of_the_mean_size": 159.3, "mean_absolute_difference_in_changes_between_members_as_percent_of_their_mean_size": 21.2}, "rev-vdW-DF2 against r²SCAN+rVV10": {"on_each_member's_sign": {"agree": 3, "disagree": 0, "too_close_to_tell": 1}, "on_each_pair's_order": {"agree": 6, "disagree": 0}, "mean_difference": 0.015, "mean_absolute_difference_as_percent_of_the_mean_size": 14.8, "mean_absolute_difference_in_changes_between_members_as_percent_of_their_mean_size": 10.6}, "ωB97M-V against r²SCAN+rVV10": {"on_each_member's_sign": {"agree": 2, "disagree": 0, "too_close_to_tell": 2}, "on_each_pair's_order": {"agree": 6, "disagree": 0}, "mean_difference": -0.113, "mean_absolute_difference_as_percent_of_the_mean_size": 83.3, "mean_absolute_difference_in_changes_between_members_as_percent_of_their_mean_size": 2.3}, "RPBE against r²SCAN+rVV10": {"on_each_member's_sign": {"agree": 1, "disagree": 2, "too_close_to_tell": 1}, "on_each_pair's_order": {"agree": 6, "disagree": 0}, "mean_difference": 0.705, "mean_absolute_difference_as_percent_of_the_mean_size": 522.2, "mean_absolute_difference_in_changes_between_members_as_percent_of_their_mean_size": 89.4}}}, {"quantity": "the adsorption energy, in eV", "methods_and_checks": ["Plane-wave PAW DFT on slabs in the DFT code, with no zero-point terms. A learned potential proposed the structures, r²SCAN+rVV10 converged them, and any other method is a single point on those. This sort of step missed our check against measurements. Against 3 measured activation energies of hydrides' and HCl's sticking on Si(001) and Ge(001), with zero-point terms added and the lowest of our mechanisms for each, r²SCAN+rVV10 was off by 0.33 eV on average (98% of their mean size), and too low in each. On the same structures the error was 0.26 eV (77%) in HSE06-D3(BJ), 0.21 eV (62%) in rev-vdW-DF2, 0.19 eV (57%) in RPBE. An apparent activation energy of sticking is only a rough measure of the saddle's energy from the gas. RPBE has no dispersion term, so can put a state that dispersion binds, as it does a large adsorbed molecule, far too high. The methods' agreement is therefore also counted without it."], "members": [{"member": "B₂H₆(g) → BH₃* + BH₃(g)", "r²SCAN+rVV10": -0.25, "HSE06-D3(BJ)": -0.33, "rev-vdW-DF2": -0.24, "RPBE": 0.12, "ωB97M-V": -0.32}, {"member": "Ge₂H₆(g) → GeH₃* + GeH₃*", "note": "Its own record lists a doubt.", "r²SCAN+rVV10": -0.51, "HSE06-D3(BJ)": -0.7, "rev-vdW-DF2": -0.5, "RPBE": 0.24, "ωB97M-V": -0.63}, {"member": "SiHCl₃(g) → SiHCl₂* + Cl*", "r²SCAN+rVV10": -0.4, "HSE06-D3(BJ)": -0.59, "rev-vdW-DF2": -0.4, "RPBE": 0.28, "ωB97M-V": -0.52}, {"member": "SiH₂Cl₂(g) → SiH₂Cl* + Cl*", "r²SCAN+rVV10": -0.39, "HSE06-D3(BJ)": -0.56, "rev-vdW-DF2": -0.39, "RPBE": 0.25, "ωB97M-V": -0.51}, {"member": "Si₂H₆(g) → SiH₃* + SiH₃*", "r²SCAN+rVV10": -0.43, "HSE06-D3(BJ)": -0.63, "rev-vdW-DF2": -0.44, "RPBE": 0.31, "ωB97M-V": -0.58}], "agreement": {"margin": 0.03, "all methods but RPBE": {"on_each_member's_sign": {"agree": 5, "disagree": 0}, "on_each_pair's_order": {"agree": 8, "disagree": 0, "too_close_to_tell": 2}}, "all methods": {"on_each_member's_sign": {"agree": 0, "disagree": 5}, "on_each_pair's_order": {"agree": 2, "disagree": 5, "too_close_to_tell": 3}}, "HSE06-D3(BJ) against r²SCAN+rVV10": {"on_each_member's_sign": {"agree": 5, "disagree": 0}, "on_each_pair's_order": {"agree": 8, "disagree": 0, "too_close_to_tell": 2}, "mean_difference": -0.166, "mean_absolute_difference_as_percent_of_the_mean_size": 41.9, "mean_absolute_difference_in_changes_between_members_as_percent_of_their_mean_size": 46.4}, "rev-vdW-DF2 against r²SCAN+rVV10": {"on_each_member's_sign": {"agree": 5, "disagree": 0}, "on_each_pair's_order": {"agree": 8, "disagree": 0, "too_close_to_tell": 2}, "mean_difference": 0.002, "mean_absolute_difference_as_percent_of_the_mean_size": 1.5, "mean_absolute_difference_in_changes_between_members_as_percent_of_their_mean_size": 8.9}, "ωB97M-V against r²SCAN+rVV10": {"on_each_member's_sign": {"agree": 5, "disagree": 0}, "on_each_pair's_order": {"agree": 8, "disagree": 0, "too_close_to_tell": 2}, "mean_difference": -0.116, "mean_absolute_difference_as_percent_of_the_mean_size": 29.3, "mean_absolute_difference_in_changes_between_members_as_percent_of_their_mean_size": 28.6}, "RPBE against r²SCAN+rVV10": {"on_each_member's_sign": {"agree": 0, "disagree": 5}, "on_each_pair's_order": {"agree": 2, "disagree": 5, "too_close_to_tell": 3}, "mean_difference": 0.636, "mean_absolute_difference_as_percent_of_the_mean_size": 160.6, "mean_absolute_difference_in_changes_between_members_as_percent_of_their_mean_size": 153.6}}}, {"quantity": "the reaction energy, in eV", "methods_and_checks": ["Plane-wave PAW DFT on slabs in the DFT code, with no zero-point terms. A learned potential proposed the structures, r²SCAN+rVV10 converged them, and any other method is a single point on those. This sort of step missed our check against measurements. Against 3 measured activation energies of hydrides' and HCl's sticking on Si(001) and Ge(001), with zero-point terms added and the lowest of our mechanisms for each, r²SCAN+rVV10 was off by 0.33 eV on average (98% of their mean size), and too low in each. On the same structures the error was 0.26 eV (77%) in HSE06-D3(BJ), 0.21 eV (62%) in rev-vdW-DF2, 0.19 eV (57%) in RPBE. An apparent activation energy of sticking is only a rough measure of the saddle's energy from the gas. RPBE has no dispersion term, so can put a state that dispersion binds, as it does a large adsorbed molecule, far too high. The methods' agreement is therefore also counted without it."], "members": [{"member": "B₂H₆(g) → BH₃* + BH₃(g)", "r²SCAN+rVV10": -0.1, "HSE06-D3(BJ)": -0.04, "rev-vdW-DF2": 0.06, "RPBE": 0.24, "ωB97M-V": -0.24}, {"member": "Ge₂H₆(g) → GeH₃* + GeH₃*", "note": "Its own record lists a doubt.", "r²SCAN+rVV10": -2.63, "HSE06-D3(BJ)": -2.83, "rev-vdW-DF2": -2.38, "RPBE": -1.8, "ωB97M-V": -2.77}, {"member": "SiHCl₃(g) → SiHCl₂* + Cl*", "r²SCAN+rVV10": -2.43, "HSE06-D3(BJ)": -2.64, "rev-vdW-DF2": -2.23, "RPBE": -1.46, "ωB97M-V": -2.61}, {"member": "SiH₂Cl₂(g) → SiH₂Cl* + Cl*", "note": "In RPBE another of its products lies lower.", "r²SCAN+rVV10": -2.41, "HSE06-D3(BJ)": -2.59, "rev-vdW-DF2": -2.19, "RPBE": -1.57, "ωB97M-V": -2.56}, {"member": "Si₂H₆(g) → SiH₃* + SiH₃*", "r²SCAN+rVV10": -2.64, "HSE06-D3(BJ)": -2.82, "rev-vdW-DF2": -2.4, "RPBE": -1.83, "ωB97M-V": -2.77}], "agreement": {"margin": 0.03, "all methods but RPBE": {"on_each_member's_sign": {"agree": 4, "disagree": 1}, "on_each_pair's_order": {"agree": 8, "disagree": 0, "too_close_to_tell": 2}}, "all methods": {"on_each_member's_sign": {"agree": 4, "disagree": 1}, "on_each_pair's_order": {"agree": 8, "disagree": 1, "too_close_to_tell": 1}}, "HSE06-D3(BJ) against r²SCAN+rVV10": {"on_each_member's_sign": {"agree": 5, "disagree": 0}, "on_each_pair's_order": {"agree": 8, "disagree": 0, "too_close_to_tell": 2}, "mean_difference": -0.142, "mean_absolute_difference_as_percent_of_the_mean_size": 8.1, "mean_absolute_difference_in_changes_between_members_as_percent_of_their_mean_size": 10.6}, "rev-vdW-DF2 against r²SCAN+rVV10": {"on_each_member's_sign": {"agree": 4, "disagree": 1}, "on_each_pair's_order": {"agree": 8, "disagree": 0, "too_close_to_tell": 2}, "mean_difference": 0.214, "mean_absolute_difference_as_percent_of_the_mean_size": 10.5, "mean_absolute_difference_in_changes_between_members_as_percent_of_their_mean_size": 4.2}, "ωB97M-V against r²SCAN+rVV10": {"on_each_member's_sign": {"agree": 5, "disagree": 0}, "on_each_pair's_order": {"agree": 8, "disagree": 0, "too_close_to_tell": 2}, "mean_difference": -0.148, "mean_absolute_difference_as_percent_of_the_mean_size": 7.2, "mean_absolute_difference_in_changes_between_members_as_percent_of_their_mean_size": 2.1}, "RPBE against r²SCAN+rVV10": {"on_each_member's_sign": {"agree": 4, "disagree": 1}, "on_each_pair's_order": {"agree": 8, "disagree": 0, "too_close_to_tell": 2}, "mean_difference": 0.758, "mean_absolute_difference_as_percent_of_the_mean_size": 37.1, "mean_absolute_difference_in_changes_between_members_as_percent_of_their_mean_size": 24.3}}}]}